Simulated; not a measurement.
{"formula": "Ba2Pd", "space_group": "R3m", "property": "relaxed structure and formation energy", "method": {"name": "r²SCAN+rVV10", "program": "dft", "known_error": "On layered crystals in our tests, it missed measured formation enthalpies by 0.08 eV per atom and volumes by 1.9% on average. Its competing phases and elements may have used any of our builds. Put on one zero, their energies agreed within 0.13 meV per atom in nine of ten, but about one magnetic run in fifty ended in another state."}, "notes": ["A learned potential took the relaxation's first steps, and DFT finished it. No distortion of lower symmetry was looked for, except any that an order of spins or orbitals brings, so the crystal may be unstable against one.", "The hull is built from a list of measured and predicted phases of these elements, in the same method. Most of those were relaxed by a learned potential and then loosely by DFT, which in a few left the potential's cell as it was.", "In our tests the cohesive energies of 22 transition metals missed by 0.4 eV per atom on average, and a compound carries its elements' errors in proportion.", "The states at the Fermi level are averaged over about 0.1 eV.", "A label such as Ba1 counts that element's sites, in the structure's order."], "structure": {"cell": {"a": 4.567, "c": 89.435}, "sites": [["Ba", "3a", 0, 0, 0], ["Ba", "3a", 0, 0, 0.0832], ["Ba", "3a", 0, 0, 0.1665], ["Ba", "3a", 0, 0, 0.25], ["Ba", "3a", 0, 0, 0.3781], ["Ba", "3a", 0, 0, 0.5449], ["Ba", "3a", 0, 0, 0.6283], ["Ba", "3a", 0, 0, 0.7947], ["Pd", "3a", 0, 0, 0.3142], ["Pd", "3a", 0, 0, 0.4807], ["Pd", "3a", 0, 0, 0.7307], ["Pd", "3a", 0, 0, 0.8975]], "relaxed_in": "r²SCAN+rVV10", "before_relaxation": {"source": "a calculated one from the Open Quantum Materials Database", "space_group": "R3m", "cell": {"a": 4.624, "c": 87.989}, "sites": [["Ba", "3a", 0, 0, 0], ["Ba", "3a", 0, 0, 0.0833], ["Ba", "3a", 0, 0, 0.1666], ["Ba", "3a", 0, 0, 0.25], ["Ba", "3a", 0, 0, 0.3774], ["Ba", "3a", 0, 0, 0.5441], ["Ba", "3a", 0, 0, 0.6275], ["Ba", "3a", 0, 0, 0.7941], ["Pd", "3a", 0, 0, 0.3137], ["Pd", "3a", 0, 0, 0.4804], ["Pd", "3a", 0, 0, 0.7304], ["Pd", "3a", 0, 0, 0.8971]]}}, "values": {"formation_energy_eV_per_atom": -0.415, "energy_above_hull_meV_per_atom": 0, "cohesive_energy_eV_per_atom": 3.38, "band_gap_eV": 0.0, "states_at_fermi_level_per_eV_per_atom": 0.43, "unenhanced_sommerfeld_coefficient_mJ_per_K2_per_mol_of_atoms": 1.02, "density_g_per_cm3": 4.7, "volume_Å3_per_atom": 44.88, "magnetic_order": "none", "dimensions_of_bonding": 2, "is_polar": true, "nearest_neighbours_Å": {"Ba–Pd": 3.14}, "neighbours": {"Ba1, Ba2, Ba3, Ba4, Ba5, Ba6, Ba7 and Ba8": "3 Pd at 3.14 to 3.15 Å", "Pd1, Pd2, Pd3 and Pd4": "6 Ba at 3.14 to 3.15 Å [octahedron, angles 87 to 93°]"}, "lowest_mixture_of_other_formulas": [{"formula": "Ba3Pd2", "space_group": "R-3", "share_of_atoms": 0.606, "formation_energy_eV_per_atom": -0.483, "structure_is_by_analogy": true}, {"formula": "Ba10Pd3", "space_group": "C2", "share_of_atoms": 0.394, "formation_energy_eV_per_atom": -0.3, "structure_is_from": "our own calculations"}], "energy_above_that_mixture_meV_per_atom": -4}, "notes_on_the_results": {"notes": ["The strongest bonds, judged by their lengths, form layers, and the shortest contact between those is Ba–Ba at 4.80 Å.", "The formation energy is relative to bcc Ba and fcc Pd (ferromagnetic in r²SCAN+rVV10, unlike the real metal; the moments lower that metal by about 10 meV per Pd atom).", "Only estimates put some other structures of this formula higher, so one may still be lower. They rest partly on a stored DFT result in the DFT code's r²SCAN, shifted by a fit to the scale of the DFT code's r²SCAN+rVV10, and partly on structures that a learned potential relaxed, and DFT didn't. The nearest are in space groups Pnma, I4/mmm and Fd-3m, and are estimated to lie about 45, 60 and 130 meV per atom higher.", "The relaxed crystal is itself among the listed phases, one from OQMD.", "No lower state came from starting with parallel spins."]}, "run_times": {"relaxation_and_ground_state": ["The learned potential PET-MAD, first guess at the structure, which DFT may not use (12 atoms): 12 s on 4 vCPUs (Intel Xeon).", "r²SCAN+rVV10 single point, 2 runs (12 atoms): 11 s (64 k-points, light settings) and 2.3 min (25 k-points, spin-polarised) on 4 vCPUs.", "r²SCAN+rVV10 single point, 2 runs (12 atoms, 64 k-points, spin-polarised, light settings): 10 to 17 s each on 16 vCPUs (AMD EPYC).", "r²SCAN+rVV10 relaxation, 2 runs (12 atoms): 15 s (256 k-points, 2 steps) and 16 s (64 k-points, 5 steps) on 16 vCPUs (AMD EPYC).", "r²SCAN+rVV10 single point with band energies (12 atoms, 100 k-points, bands at 63 k-points): 16 s on 16 vCPUs (AMD EPYC).", "Together these used 31 vCPU-minutes."]}}